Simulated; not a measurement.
{"formula": "YbSiTe3", "space_group": "R-3", "property": "one free layer's structure and bands, and the energy to peel it off the crystal", "method": {"name": "r²SCAN+rVV10", "program": "dft", "known_error": "Layers with moments or a Hubbard U are all but untested against measurement, and in our tests of r²SCAN+rVV10 on others its exfoliation energies lay within the wide scatter of measurements for three crystals and 35% under the one measurement for a fourth, and of gapless layers only graphene has been compared, whose work function it put 0.3 eV too low."}, "notes": ["Energies are for each Å² that the layer has in the crystal.", "The layer's values leave out spin–orbit coupling.", "The free layer keeps the order of spins that it has within the crystal, and no other was tried.", "r²SCAN can give a metal moments that the real one lacks, so the layer's may be false, and so may the bands that it has with them.", "With f moments and little or no gap, the free layer can settle with other f orbitals filled than the crystal has, which isn't checked directly, and which probably made an exfoliation energy about 75% too large in one test.", "The shortest contact between the crystal's layers is Te–Te.", "The layer was relaxed with about 14 Å of vacuum between its images, keeping its symmetry, and wasn't tested for distortions or unstable vibrations. Its cell is converged to about 0.3% by its stress, with any steps made between relaxations in fixed cells.", "The space group and the ground state are the bulk crystal's, as are the sizes of the errors in the later notes, though their warnings about the method hold for the layer too.", "The remaining notes are on the crystal's structure and ground state.", "r²SCAN binds trivalent Yb too weakly, by about 0.6 eV for each Yb atom beyond its usual error, and divalent YbCl₂ by 0.4, in our tests against measurement. It also puts Yb's filled 4f levels too high, which narrows the gap of a compound of divalent Yb or closes it.", "r²SCAN+rVV10 can give a metal moments that are too large, or that the real one lacks, and can choose the wrong order."], "caution": "Some of these results are doubtful; see the notes after them.", "structure": {"free_layer": {"layer_group_in_its_standard_setting": "c2/m11", "cell": {"a": 7.023, "b": 7.115, "gamma": 119.57}, "columns": ["element", "x", "y", "height_Å", "moment_within_its_sphere_μB"], "atoms": [["Yb", 0.1656, 0.3313, 0.0, 0.53], ["Yb", 0.8344, 0.6687, 0.0, -0.53], ["Si", 0.5006, 0.0, -1.157, 0.0], ["Si", 0.4994, 0.0, 1.157, 0.0], ["Te", 0.8389, 0.0, -2.008, 0.0], ["Te", 0.1666, 0.6648, -1.993, 0.0], ["Te", 0.5018, 0.3352, -1.993, 0.0], ["Te", 0.4982, 0.6648, 1.993, 0.0], ["Te", 0.8334, 0.3352, 1.993, 0.0], ["Te", 0.1611, 0.0, 2.008, 0.0]], "relaxed_in": "r²SCAN+rVV10"}, "bulk_crystal": {"cell": {"a": 7.285, "c": 20.925}, "sites": [["Yb", "6c", 0, 0, 0.1668], ["Si", "6c", 0, 0, 0.4449], ["Te", "18f", -0.0018, 0.3339, 0.7432]], "relaxed_in": "r²SCAN+rVV10", "starting_structure": "a guess, made by putting other elements into another crystal's structure, and relaxing or resizing it with learned potentials"}}, "values": {"exfoliation_energy_meV_per_Å2": 15.7, "exfoliation_energy_meV_per_atom": 72, "exfoliation_energy_without_relaxing_the_layer_meV_per_Å2": 18.9, "layer_band_gap_eV": 0.0, "layer_work_function_eV": 5.92, "layer_magnetic_order": "antiferromagnetic", "layer_thickness_between_outermost_nuclei_Å": 4.02, "layer_strain_when_freed_percent": {"least": -3.6, "greatest": -1.9}, "layer_spacing_in_the_crystal_Å": 6.98, "shortest_contact_between_layers_Å": 4.01}, "ground_state": {"method": "r²SCAN+rVV10", "program": "dft", "energy_above_hull_meV_per_atom": 55, "magnetic_order": "antiferromagnetic"}, "notes_on_the_results": {"notes": ["The layer's energy falls unusually far as it relaxes. That may mean that its electrons have settled in another state than the crystal's, and then its values are false.", "The remaining notes are on the crystal's structure and ground state.", "With an open 4f shell on Yb, the crystal may really have a gap: in our tests r²SCAN left none in NaYbS₂, to which HSE06 gave 2.2 eV.", "Spin–orbit coupling takes the ground state's density of states at the Fermi level from 0.68 to 0.92 per eV per atom. So large a change may come from a sharp peak, and is then unreliable."]}, "run_times": {"this_property": ["r²SCAN+rVV10 single point, 11 runs (spin-polarised): from 58 s (10 atoms, 64 k-points, cell with vacuum) to 17 min (20 atoms, 400 k-points) on 16 vCPUs, summing to 1.7 h.", "r²SCAN+rVV10 relaxation in a fixed cell, 5 runs (20 atoms, 40 k-points, spin-polarised, cell with vacuum): from 68 s (5 steps) to 5.3 min (6 steps) on 16 vCPUs, summing to 14 min.", "r²SCAN+rVV10 single point with band energies (10 atoms, 64 k-points, bands at 104 k-points, spin-polarised, cell with vacuum): 2.4 min on 16 vCPUs (Intel Xeon).", "Together these used 32 vCPU-hours."]}}